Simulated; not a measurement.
{"step": "CoHCl* + H* → CoCl* + H2*", "face": "CoAl(110)", "about": "Part of a network of reactions for the thermal atomic layer deposition of CoAl on itself. The slab was cut from the crystal at rev-vdW-DF2's lattice (a = 2.839 Å), and is 6.2 Å thick, with its lowest 50% of atoms held and Al and Co outermost. It's the face that NiAl and RhAl have lowest in rev-vdW-DF2, and its surface energy is 5% above that of CoAl's own lowest, (210), at the middle of the film's range of chemical potentials. In rev-vdW-DF2's tests of this slab with Cl, CO and an adatom, a finer k-mesh than the energies' moved an energy of adsorption by up to 0.02 eV (0.8%), a wider cell (where the site was the same) by 0.006 eV (0.3%), and more held layers by 0.04 eV (1.9%), where the percentages are of those energies' mean size. The clean slab has no moment in rev-vdW-DF2, but r²SCAN+rVV10 has a magnetic state that is 41 meV an atom lower, which isn't used.", "method": "Plane-wave PAW DFT in our DFT code. rev-vdW-DF2 made the structures and vibrations, from starts that learned potentials proposed, and r²SCAN+rVV10, optB88-vdW and RPBE are single points on those structures. optB88-vdW is close kin to rev-vdW-DF2, so their agreement shows little, and RPBE has no dispersion, so it binds large fragments too weakly. A star marks what is adsorbed. Each fragment is alone in its cell on a clean face, where a film that grows is crowded and rough. Energies are electronic, with no zero-point energy unless they say so. The slab is Al32Co32, with its lowest 32 atoms held, in a cell of 0.91 nm² by 25 Å, with a dipole correction. Its k-mesh is 2×2 shifted for structures and 3×3 shifted for energies, which are extrapolated from a Gaussian smearing of 0.2 eV. Each energy had a search for lower electronic states. rev-vdW-DF2's also tested for a magnet, and the other methods have spin only where it found one. Wavenumbers are with the slab held still, so by the reduced mass the stretch of a bond to one of its atoms is too low, by up to about half where that atom is much the lighter. Reactants and products are each at their lowest found, and apart, from runs that aren't among those timed here. For a metal complex that any cycle doses, a whole silane, H2, O2, O3 and N2O, that is only among the forms in which it lands from the gas. Atoms count as bonded within 1.22 times the sum of their covalent radii plus 0.1 Å, and hollows of different stacking aren't told apart.", "search": "The learned potential PET-MAD began 36 scans and 80 guesses with the bonds half made, and refined the lowest, which it also tried at 24 other places. Another learned potential climbed from 32 copies of the lowest tops. DFT tried 3 of the lowest paths, and a lower one may exist. Moves between sites and conformers are taken to be faster than the step. One calculator jumped between all these structures, which is the likely cause of any warning on its trajectory's energy.", "known_errors": ["Against 15 barriers of small molecules on Ru, Rh, Ir and NiAl, derived from measurements (three are those of functionals that match molecular beams, one of them RPBE), the mean absolute error was 0.41 eV (46% of the mean size) in rev-vdW-DF2, 0.50 (55%) in r²SCAN+rVV10, 0.35 (39%) in optB88-vdW and 0.16 (18%) in RPBE. On average rev-vdW-DF2 put the 7 from the gas 0.56 eV (77%) too low, the 5 splittings on the surface 0.29 eV (31%) too low and the 3 recombinations 0.28 eV (22%) too high. In rev-vdW-DF2, 29 differences between them of over 0.2 eV (0.87 on average) were 58% off, and 86% had the right sign. So rev-vdW-DF2 missed our pass mark (0.2 eV and 25%, with differences under 50% off and 85% right in sign). RPBE met it. Trends between faces are barely tested. No measured case had a halogen, a precursor or a large ligand, or was on Mo or a silicide.", "In all 26 whole reactions that were checked against tabulated enthalpies (of metal halides, carbonyls and RuO₄), all four methods put the way from the gaseous precursor to the film too far uphill, by a mean 1.6 to 1.9 eV a molecule (47% to 57% of the mean size). Their spread doesn't show this error, and how it's shared among the steps is unknown.", "A random 162 steps were searched again on PET-MAD alone, about three times as hard and from another seed. In rev-vdW-DF2 its top was over 0.1 eV lower (about 14% of a typical barrier) in 24, and that much higher in 11. Only 10 of the lower ones were converged saddles that lead to the products, and those were at most 0.5 eV lower.", "As a test of the program alone, VASP made r²SCAN+rVV10 single points on the same structures for 1099 steps of smaller fragments without spin. Its barriers differed from our DFT code's by a mean 0.004 eV (0.6% of their mean size), and by at most 0.03."], "outcome": "On the lowest proposed path DFT couldn't converge this step's saddle, so the barrier is only an estimate, which may be too high or too low. The top is no stationary point: DFT relaxed it with its reacting coordinates held where PET-MAD's path was highest, and with springs on any other bond within the adsorbate that was about to part. ", "reaction_energy_eV": {"rev-vdW-DF2": 1.11, "r²SCAN+rVV10": 1.3, "optB88-vdW": 0.99, "RPBE": 0.86, "range": "0.44 eV, 41% of their mean size (0.31 eV without RPBE)", "signs": "agree"}, "in_rev-vdW-DF2": {"apart": {"CoHCl*": "Co to 2 Al and 2 Co; H to 1 Co", "H*": "H to 2 Co", "CoCl*": "Co to 2 Al and 2 Co", "H2*": "no bond to the slab"}, "at_the_top": {"bonds_to_the_slab_Å": {"Co1–Co(s)": [2.17], "Co1–Al(s)": [2.33, 2.82], "Cl2–Co(s)": [2.35], "H3–Co(s)": [1.55], "H4–Co(s)": [1.55]}, "own_bonds_Å": {"Co1–Cl2": 2.18, "H3–H4": 0.96}, "bader_charge_e": -0.8, "bader_charges_e": {"Co1": -0.13, "Cl2": -0.53, "H3": -0.07, "H4": -0.07}, "work_function_eV": {"clean": 5.0, "with_it": 4.75}, "d_band_centre_of_the_bonded_atoms_when_clean_eV": -0.72, "moment_of_the_cell_μB": 2.78, "largest_move_of_a_slab_atom_Å": 0.19, "wavenumbers_cm-1": "219i 27 51 133 163 211 297 365 436 920 1842 2099"}}, "notes": ["In r²SCAN+rVV10 the top lies below the reactants or the products, so the barrier is only the rise to the higher of those."], "doubts": ["Some of these results are doubtful; see the notes after them."], "notes_on_the_results": {"doubts": ["CoHCl* has a moment, but r²SCAN+rVV10 would make the whole slab a magnet. So that method ran without spin, and its energy includes rev-vdW-DF2's change with spin, of -0.54 eV.", "CoHCl* had the program's warning on its electronic state: unconfirmed state.", "CoCl* has a moment, but r²SCAN+rVV10 would make the whole slab a magnet. So that method ran without spin, and its energy includes rev-vdW-DF2's change with spin, of -0.49 eV.", "CoCl* had the program's warning on its electronic state: lower energy magnetic state.", "The top has a moment, but r²SCAN+rVV10 would make the whole slab a magnet. So that method ran without spin, and its energy includes rev-vdW-DF2's change with spin, of -0.36 eV."]}, "run_times": ["a search for a fragment's poses with the learned potential PET-MAD (67 atoms): 151 s on 16 vCPUs (AMD EPYC).", "a search for a step's saddles with the learned potential PET-MAD (68 atoms): 3,285 s on 16 vCPUs (AMD EPYC).", "rev-vdW-DF2 search for a saddle and its ends in our DFT code, with the learned potential PET-MAD choosing the steps (68 atoms): 1,521 s on 16 vCPUs (AMD EPYC).", "rev-vdW-DF2 relaxation of a slab in our DFT code (64 atoms): 17 s on 16 vCPUs (AMD EPYC).", "rev-vdW-DF2 single point on a slab in our DFT code, with a search for lower electronic states, 4 runs (64 to 68 atoms): 11 to 405 s each on 16 vCPUs (AMD EPYC).", "r²SCAN+rVV10 single point on a slab in our DFT code, with a search for lower electronic states, 2 runs (64 to 68 atoms): 66 to 179 s each on 16 vCPUs (AMD EPYC).", "optB88-vdW single point on a slab in our DFT code, with a search for lower electronic states, 2 runs (64 to 68 atoms): 23 to 668 s each on 16 vCPUs (AMD EPYC).", "RPBE single point on a slab in our DFT code, with a search for lower electronic states, 2 runs (64 to 68 atoms): 18 to 525 s each on 16 vCPUs (AMD EPYC).", "searches for saddles and their ends with a learned potential, and not DFT (68 atoms): 37 s on one shared H100.", "rev-vdW-DF2 force constants of an adsorbate by finite differences in our DFT code (68 atoms): 387 s on 16 vCPUs (AMD EPYC)."]}